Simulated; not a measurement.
{"formula": "GdTe2", "space_group": "P4/nmm", "property": "Bader charges", "method": {"name": "r²SCAN+rVV10, with Bader's analysis of the density", "program": "our DFT code", "known_error": "In our tests on over 100 crystals, our DFT code's and VASP's mean charges of an element differed by 0.01 e in the median, and by about 0.3 e at most, in perchlorates, where our DFT code's match a calculation with all the electrons."}, "notes": ["Sites are numbered by element in the order of the structure's list, and are given only where an element's atoms differ by 0.05 e or more.", "A Bader charge is not an oxidation state: in a salt it's usually smaller, and in an alloy it also counts how the atoms share the space.", "Our own script averages the atoms' charges, and gives any maximum of the density on a bond between two like atoms of a non-metal or metalloid to those atoms.", "Electrons between the atoms, as in an electride, count as an atom's unless the density has a maximum there.", "The values leave out spin–orbit coupling."], "caution": "The crystal's structure or ground state is in some doubt; see the notes after the results.", "values": {"mean_charges_e": {"Gd": 1.72, "Te": -0.86}, "charges_of_unlike_sites_e": {"Te1": -0.57, "Te2": -1.15}, "mean_basin_volumes_Å3": {"Gd": 18.5, "Te": 34.7}}, "structure": {"origin_choice": 2, "cell": {"a": 4.439, "c": 8.918}, "sites": [["Gd", "2c", 0.25, 0.25, 0.2715], ["Te", "2a", 0.75, 0.25, 0], ["Te", "2c", 0.25, 0.25, 0.6299]], "relaxed_in": "r²SCAN+rVV10", "starting_structure": "a calculated one from the Materials Project"}, "ground_state": {"method": "r²SCAN+rVV10", "program": "our DFT code", "energy_above_hull_meV_per_atom": 6, "magnetic_order": "antiferromagnetic", "kind_of_order_is_decided_in_this_method": false}, "notes_on_the_results": {"notes": ["The remaining notes are on the crystal's structure and ground state.", "Only estimates put some other structures of this formula higher, so one may still be lower. They rest on stored DFT results in our DFT code's r²SCAN, shifted by a fit to the scale of our DFT code's r²SCAN+rVV10. Only the shift depends on structures that a learned potential relaxed.", "The magnetic order is undecided, since the lowest states are too close to rank with confidence.", "r²SCAN+rVV10 can choose the wrong magnetic order in a metal."]}, "run_times": {"this_property": ["Our DFT code, r²SCAN+rVV10 single point with Bader charges (12 atoms, 256 k-points, spin-polarised): 98 s on 16 vCPUs (AMD EPYC)."]}}